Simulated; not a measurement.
{"formula": "Ca6Ag2P", "space_group": "P2_1/c", "property": "plasma frequency and Fermi velocity", "method": {"name": "r²SCAN", "program": "The DFT code and BoltzTraP2 26.3.1", "known_error": "In our tests on 28 metals, its plasma frequencies missed the measured ones by 13% in the median and were mostly too high, most of all in the magnets Fe and FeSn, at 1.7 and 2.6 times the measured."}, "notes": ["BoltzTraP2 interpolated the bands from 1998 irreducible k-points. The sums over the Fermi surface are at 300 K, without spin–orbit coupling. The plasma frequency is Drude's, unscreened. All electrons are taken to have one mean free path λ, which isn't calculated. Correlations that make electrons heavier are left out."], "structure": {"cell": {"a": 7.064, "b": 7.95, "c": 12.575, "beta": 124.46}, "sites": [["Ca", "4e", 0.0981, 0.1881, 0.4371], ["Ca", "4e", 0.267, 0.676, 0.4382], ["Ca", "4e", 0.3867, 0.037, 0.2498], ["Ag", "4e", 0.2051, 0.109, 0.7516], ["P", "2a", 0, 0, 0]], "relaxed_in": "r²SCAN", "starting_structure": "a calculated one from the Alexandria database"}, "values": {"plasma_frequency_eV": 2.25, "rms_fermi_velocity_1e5_m_per_s": 3.75, "resistivity_times_mean_free_path_1e-16_ohm_m2": 38.6, "lowest_plasma_frequency_eV": 2.03, "highest_plasma_frequency_eV": 2.36, "resistivity_times_mean_free_path_along_best_axis_1e-16_ohm_m2": 35.1, "resistivity_times_mean_free_path_along_worst_axis_1e-16_ohm_m2": 46.6}, "ground_state": {"method": "r²SCAN", "program": "dft", "energy_above_hull_meV_per_atom": 69, "magnetic_order": "none"}, "notes_on_the_results": {"notes": ["The plasma frequency is 2.36 eV at 19° from the normal to the ab plane, 2.35 along b and 2.03 at 19° from a, with a root mean square of 2.25. On their own k-mesh, these sums have 0.45 states per eV and atom at the Fermi level.", "The resistivity times λ is 35.1 × 10⁻¹⁶ Ω m² along b, 36.0 at 12° from the normal to the ab plane and 46.6 at 12° from a, with a harmonic mean of 38.6."]}, "run_times": {"this_property": ["r²SCAN single point with band energies, 11 runs (18 atoms, 90 k-points): from 18 s (bands at 45 k-points) to 80 s (bands at 666 k-points) on 16 vCPUs (AMD EPYC), summing to 9.3 min.", "BoltzTraP2, band interpolation and Boltzmann transport, 5 runs (18 atoms, 9 bands): from 3 s (45 irreducible k-points) to 18 s (1,998 irreducible k-points) on 4 vCPUs (AMD EPYC), summing to 30 s.", "Together these used 2.5 vCPU-hours."]}}